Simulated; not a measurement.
{"formula": "AlCr5Se8", "space_group": "F-43m", "property": "refractive index and optical absorption", "method": {"name": "r²SCAN by independent particles, moved to HSE06's gap, without excitons, local fields, phonons or spin–orbit coupling", "program": "dft", "known_error": "We have no test on magnets, and in our tests on 54 other crystals with direct gaps over 1.2 eV, it missed the refractive index measured below the gap by 3% on average."}, "notes": ["In a magnet one shift for all transitions is crude, and those within an ion's own shell, which colour many such crystals, are missing.", "HSE06 can open a false gap in a magnetic chalcogenide, pnictide or intermetallic compound of V, Cr, Fe, Co or Ni that is really a metal, or make a real gap far too wide: in one of our tests three times the measured one.", "The onsets share the error of HSE06's gap. In our tests on 44 magnetic insulators of 3d metals, HSE06 missed the measured gap, mostly an edge of absorption, by 0.7 eV on average, and was usually too wide.", "Coordinates of k are in the reciprocal axes of the conventional cell.", "The remaining notes are on the crystal's structure and ground state.", "r²SCAN can choose the wrong magnetic order, or give one to a crystal that really has none."], "caution": "Some of these results are doubtful; see the notes after them.", "values": {"refractive_index_at_long_wavelengths": 3.48, "electronic_permittivity": 12.1, "refractive_index_at_589_nm": 2.62, "abbe_number": null, "onset_of_direct_absorption_at_1_per_μm_eV": 1.27, "onset_above_band_gap_eV": 0.41, "onset_of_direct_absorption_at_10_per_μm_eV": 1.3, "direct_absorption_at_589_nm_per_μm": 36, "efficiency_of_an_ideal_solar_cell_0.5_μm_thick_by_direct_absorption_percent": 19.2}, "structure": {"cell": {"a": 10.602}, "sites": [["Al", "4a", 0, 0, 0], ["Cr", "4c", 0.25, 0.25, 0.25], ["Cr", "16e", 0.6221, 0.6221, 0.6221], ["Se", "16e", 0.3851, 0.3851, 0.3851], ["Se", "16e", 0.8677, 0.8677, 0.8677]], "relaxed_in": "r²SCAN", "starting_structure": "a calculated one from the Alexandria database"}, "ground_state": {"method": "r²SCAN", "program": "dft", "energy_above_hull_meV_per_atom": 0, "magnetic_order": "ferromagnetic"}, "notes_on_the_results": {"notes": ["Every transition is moved up by 0.54 eV, which makes the least direct gap 1.27 eV, as in HSE06. The band gap in HSE06 is 0.86 eV, and without phonons nothing is absorbed between the two.", "The transition across r²SCAN's least direct gap, at a point near k = (1, 0.29, 0), is weak: its Kane energy 2|p|²/m is 0.15 eV, as a mean over polarisations. The first transition at that point whose mean Kane energy is 1 eV or more lies 2.52 eV higher. But absorption is strong just above that gap, so the transition across the least direct gap doesn't describe the edge.", "Up to 8 eV, the mean ε₂, smoothed, has peaks of 16 at 1.6 eV, 8.5 at 3.9 eV and 9.7 at 5.3 eV.", "Light of 589 nm lies above the direct gap, so the index there is the real part of a complex one, which we haven't tested and which can change fast with the wavelength. The index doesn't rise from 656 nm to 486, where it is 3.19 and 2.57, so it has no Abbe number.", "Sunlight (AM1.5G) offers 52.1 mA/cm² above the band gap of 0.86 eV, of which a film 500 nm thick on a mirror, with no reflection at its front, absorbs 36.8 by direct transitions. With only the radiative loss of a perfect absorber with that gap, a film's efficiency would be 19.2%. With so indirect a gap a real film also absorbs with a phonon's help, as silicon does, and could be far more efficient.", "The remaining notes are on the crystal's structure and ground state.", "Without a U, the gap in r²SCAN of a compound with moments on an open d shell can be several times too narrow."]}, "run_times": {"this_property": ["HSE06 single point with band energies (14 atoms, 3×3×3 k-mesh, bands at 6 k-points, spin-polarised): 1.7 min on 16 vCPUs (AMD EPYC).", "PBEsol+U single point, 6 runs (14 atoms, 2×2×2 k-mesh, spin-polarised): 7 to 17 s each on 4 vCPUs (AMD EPYC), summing to 77 s.", "PBEsol+U search for the lowest filling of the orbitals (14 atoms, 2×2×2 k-mesh, spin-polarised, light settings): 78 s on 4 vCPUs (AMD EPYC).", "HSE06 single point with band energies (14 atoms, 3×3×3 k-mesh, bands at 6 k-points, spin-polarised): 3.7 min on 16 vCPUs (AMD EPYC).", "r²SCAN single point with independent-particle optics, 2 runs (14 atoms, 5×5×5 k-mesh, spin-polarised): 78 s (1 k-point for the optics, 46 empty bands) and 11 min (82 empty bands) on 4 vCPUs (AMD EPYC).", "Together these used 2.4 vCPU-hours."]}}